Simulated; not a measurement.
{"formula": "Ba2Rh3PdSb4", "space_group": "P-4m2", "property": "relaxed structure and formation energy", "method": {"name": "r²SCAN", "program": "dft", "known_error": "On compounds other than oxides and halides in our tests, it missed measured formation enthalpies by 0.06 eV per atom and volumes by 1.6% on average. Its competing phases and elements may have used any of our builds. Put on one zero, their energies agreed within 0.13 meV per atom in nine of ten, but about one magnetic run in fifty ended in another state."}, "notes": ["A learned potential took the relaxation's first steps, and DFT finished it. No distortion of lower symmetry was looked for, except any that an order of spins or orbitals brings, so the crystal may be unstable against one.", "The values with spin–orbit coupling rest on a further run, with no atom moved. All the others leave it out.", "The hull is built from a list of measured and predicted phases of these elements, in the same method. Most of those were relaxed by a learned potential and then loosely by DFT, which in a few left the potential's cell as it was.", "In our tests the cohesive energies of 22 transition metals missed by 0.4 eV per atom on average, and a compound carries its elements' errors in proportion.", "The states at the Fermi level are averaged over about 0.1 eV.", "A label such as Rh1 counts that element's sites, in the structure's order.", "Our list of phases has no other structure of this formula, so none was compared."], "structure": {"cell": {"a": 4.733, "c": 10.491}, "sites": [["Ba", "2g", 0, 0.5, 0.2488], ["Rh", "1a", 0, 0, 0], ["Rh", "2g", 0, 0.5, 0.6176], ["Pd", "1b", 0.5, 0.5, 0], ["Sb", "1c", 0.5, 0.5, 0.5], ["Sb", "1d", 0, 0, 0.5], ["Sb", "2g", 0, 0.5, 0.8752]], "relaxed_in": "r²SCAN", "before_relaxation": {"source": "a calculated one from the Alexandria database", "space_group": "P-4m2", "cell": {"a": 4.735, "c": 10.672}, "sites": [["Ba", "2g", 0, 0.5, 0.2496], ["Rh", "1a", 0, 0, 0], ["Rh", "2g", 0, 0.5, 0.6207], ["Pd", "1b", 0.5, 0.5, 0], ["Sb", "1c", 0.5, 0.5, 0.5], ["Sb", "1d", 0, 0, 0.5], ["Sb", "2g", 0, 0.5, 0.8748]]}}, "values": {"formation_energy_eV_per_atom": -0.803, "energy_above_hull_meV_per_atom": 29, "cohesive_energy_eV_per_atom": 4.27, "band_gap_eV": 0.0, "states_at_fermi_level_per_eV_per_atom": 0.56, "unenhanced_sommerfeld_coefficient_mJ_per_K2_per_mol_of_atoms": 1.33, "density_g_per_cm3": 8.32, "volume_Å3_per_atom": 23.5, "magnetic_order": "none", "formation_energy_with_spin_orbit_eV_per_atom": -0.798, "band_gap_with_spin_orbit_eV": 0.0, "states_at_fermi_level_with_spin_orbit_per_eV_per_atom": 0.57, "dimensions_of_bonding": 3, "is_polar": false, "nearest_neighbours_Å": {"Rh–Sb": 2.67, "Pd–Sb": 2.7, "Ba–Rh": 3.52}, "neighbours": {"Ba": "6 Rh (2 at 3.52 and 4 at 3.63 Å), 2 Pd at 3.52 Å and 8 Sb (4 at 3.54 and 4 at 3.59 Å) [1 more Sb at 3.92 Å]", "Rh1": "4 Sb at 2.70 Å, 4 Pd at 3.35 Å and 4 Ba at 3.52 Å", "Rh2": "5 Sb (4 at 2.67 and 1 at 2.70 Å) and 4 Ba at 3.63 Å", "Pd": "4 Sb at 2.70 Å, 4 Rh at 3.35 Å and 4 Ba at 3.52 Å", "Sb1 and Sb2": "4 Rh at 2.67 Å, 4 Sb at 3.35 Å and 4 Ba at 3.54 Å", "Sb3": "3 Rh at 2.70 Å, 2 Pd at 2.70 Å and 4 Ba at 3.59 Å [1 more Ba at 3.92 Å]"}, "lowest_mixture_of_other_formulas": [{"formula": "BaRh2Sb2", "space_group": "C2/c", "share_of_atoms": 0.5, "formation_energy_eV_per_atom": -0.821, "structure_is_from": "our own calculations"}, {"formula": "BaRhPdSb2", "space_group": "P4/nmm", "share_of_atoms": 0.5, "formation_energy_eV_per_atom": -0.842, "structure_is_from": "OQMD"}], "energy_above_that_mixture_meV_per_atom": 29}, "notes_on_the_results": {"notes": ["The formation energy is relative to bcc Ba, fcc Rh, fcc Pd (ferromagnetic in r²SCAN, unlike the real metal; the moments lower that metal by about 10 meV per Pd atom) and rhombohedral Sb.", "No lower state came from starting with parallel or opposed spins."]}, "run_times": {"relaxation_and_ground_state": ["The learned potential PET-MAD, first guess at the structure, which DFT may not use (10 atoms): 12 s on 4 vCPUs (AMD EPYC).", "r²SCAN single point, 8 runs: from 14 s (10 atoms, 128 k-points, light settings) to 60 s (20 atoms, 64 k-points, spin-polarised, light settings) on 4 vCPUs (AMD EPYC), summing to 4.1 min.", "r²SCAN single point (20 atoms, 64 k-points, spin-polarised, light settings): 29 s on 16 vCPUs (AMD EPYC).", "r²SCAN relaxation, 2 runs (10 atoms): 12 s (192 k-points, 4 steps) and 15 s (384 k-points, 5 steps) on 16 vCPUs (AMD EPYC).", "r²SCAN single point with band energies (10 atoms, 196 k-points, bands at 121 k-points): 16 s on 16 vCPUs (AMD EPYC).", "r²SCAN single point with density of states (10 atoms, 72 k-points, 576-point k-mesh for the density of states): 32 s on 4 vCPUs (AMD EPYC).", "r²SCAN+SOC single point with density of states (10 atoms, 72 k-points, 576-point k-mesh for the density of states): 34 s on 16 vCPUs (AMD EPYC).", "Together these used 48 vCPU-minutes."]}}